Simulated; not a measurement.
{"formula": "NbGaSb", "space_group": "P4/nmm", "property": "electric field gradients and quadrupole couplings", "method": {"name": "r²SCAN", "program": "dft", "known_error": "In our tests on 74 crystals, 83 quadrupole couplings of various elements lay typically 10% from the measured ones, and within 25% four times in five, though small ones can be far off."}, "notes": ["The gradients are for atoms at rest. Vzz is the tensor's principal value of largest size. A coupling is the size of eQVzz/h, for the isotope's tabulated quadrupole moment Q (Stone, IAEA, INDC(NDS)-0833, 2021).", "Spin–orbit coupling is left out, which can move the gradients at and beside Sb. In our tests it moved some heavy elements' by next to nothing, and Bi's in Bi₂Se₃ by over half."], "caution": "Some of these results are doubtful; see the notes after them.", "values": {"sites": {"Nb": {"Vzz_1e21_V_per_m2": -3.9, "asymmetry": 0.0, "isotope": "93Nb", "quadrupole_coupling_size_MHz": 30.2, "highest_NQR_line_MHz": 5.03}, "Ga": {"Vzz_1e21_V_per_m2": -7.34, "asymmetry": 0.0, "isotope": "69Ga", "quadrupole_coupling_size_MHz": 30.3, "highest_NQR_line_MHz": 15.2}, "Sb": {"Vzz_1e21_V_per_m2": 8.02, "asymmetry": 0.0, "Vzz_axis": "along c (towards a neighbouring Nb)", "isotope": "121Sb", "quadrupole_coupling_size_MHz": 105, "highest_NQR_line_MHz": 31.6}}}, "structure": {"origin_choice": 2, "cell": {"a": 3.717, "c": 8.379}, "sites": [["Nb", "2c", 0.25, 0.25, 0.2543], ["Ga", "2a", 0.75, 0.25, 0], ["Sb", "2c", 0.25, 0.25, 0.6182]], "relaxed_in": "r²SCAN", "starting_structure": "a calculated one from the Alexandria database"}, "ground_state": {"method": "r²SCAN", "program": "dft", "energy_above_hull_meV_per_atom": 40, "magnetic_order": "none"}, "notes_on_the_results": {"notes": ["By Löwdin's projections, Sb's p orbital along the axis of Vzz holds 1.08 electrons, and the two across it 1.13 each on average. These counts move charge from anions to cations, so they compare only between sites with like neighbours, and to about 0.03 electron. In our tests an imbalance of under 0.2 electron followed the gradient poorly.", "At Nb and Ga, a coarser mesh of k-points may change the gradient by up to a quarter, or by 0.04 × 10²¹ V/m² where it is small."]}, "run_times": {"this_property": ["r²SCAN single point with electric field gradients (6 atoms, 3,388 k-points): 11 s on 16 vCPUs (AMD EPYC).", "r²SCAN single point with electric field gradients (6 atoms, 1,620 k-points): 19 s on 4 vCPUs (AMD EPYC).", "r²SCAN single point (6 atoms, 768 k-points): 17 s on 4 vCPUs (AMD EPYC).", "Together these used 5.3 vCPU-minutes."]}}